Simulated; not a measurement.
{"step": "HI* → H* + I*", "covered_by": "N(CH3)2*, 5 in the cell, or 4.5 a nm²", "face": "Mo(110)", "about": "Part of a network of reactions for the thermal atomic layer deposition of Mo on itself. The slab was cut from the crystal at rev-vdW-DF2's lattice (a = 3.149 Å), and is 6.7 Å thick, with its lowest 50% of atoms held. In rev-vdW-DF2's tests of this slab with Cl, CO and an adatom, a finer k-mesh than the energies' moved an energy of adsorption by up to 0.03 eV (1.5%), a wider cell (where the site was the same) by 0.02 eV (0.8%), and more held layers by 0.02 eV (0.9%), where the percentages are of those energies' mean size. ", "method": "Plane-wave PAW DFT in our DFT code. rev-vdW-DF2 made the structures and vibrations, from starts that learned potentials proposed, and r²SCAN+rVV10, optB88-vdW and RPBE are single points on those structures. optB88-vdW is close kin to rev-vdW-DF2, so their agreement shows little. RPBE has no dispersion, so it binds large fragments too weakly, to the slab and to each other. A star marks what is adsorbed. Energies are electronic, with no zero-point energy unless they say so. PET-MAD ran with D3 dispersion. The slab is Mo64, with its lowest 32 atoms held, in a cell of 1.12 nm² by 22.5 Å, with a dipole correction. Its k-mesh is 2×2 shifted for structures and 3×3 for energies, which are extrapolated from a Gaussian smearing of 0.2 eV. Each energy had a search for lower electronic states. rev-vdW-DF2's also tested for a magnet, and the other methods have spin only where it found one. In a bond or a structure the slab's atoms are marked (s) and the layer's (l), and z is from the slab's highest atom under the layer alone. Atoms count as bonded within 1.22 times the sum of their covalent radii plus 0.1 Å, and hollows of different stacking aren't told apart. Wavenumbers are with the slab held still, so by the reduced mass the stretch of a bond to one of its atoms is too low, by up to about half where that atom is much the lighter. The layer is held still too, so the stretch of a heavy atom's bond to one of its light atoms can be several times too low. The layer's copies are spectators, and whatever the equation names is added to them. Every structure has that same count, which stay whole on the slab but are arranged anew, and its energy is taken against the layer alone, as its own search arranged it, which needn't be the lowest way. What is added can squeeze the spectators into the rest of a small cell, which can cost more than on a wide face at this coverage. Only a metal atom that is added, bare or in a complex, may bond to spectators, and not if one of its ligands is their like. Any other bond to one counts as another species, and so as another step. Whether such a layer would form, or last at a process's temperature, isn't tested here. Each reactant and product is at its lowest found, in a cell of its own with the whole layer.", "the_layer_alone_in_rev-vdW-DF2": {"copies_by_their_bonds": {"N to 2 Mo": 3, "H to 1 Mo; N to 2 Mo": 2}}, "search": "The learned potential PET-MAD began 18 scans and 40 guesses with the bonds half made, tried tops in 64 further arrangements of the spectators, and refined the lowest. A further search put DFT's top on the clean face among the spectators. DFT tried only the lowest few paths, and a lower one may exist. Moves between sites, of the spectators too, are taken to be faster than the step.", "known_errors": ["Against 15 barriers of small molecules on Ru, Rh, Ir and NiAl, derived from measurements (three are those of functionals that match molecular beams, one of them RPBE), the mean absolute error was 0.41 eV (46% of the mean size) in rev-vdW-DF2, 0.50 (55%) in r²SCAN+rVV10, 0.35 (39%) in optB88-vdW and 0.16 (18%) in RPBE. On average rev-vdW-DF2 put the 7 from the gas 0.56 eV (77%) too low, the 5 splittings on the surface 0.29 eV (31%) too low and the 3 recombinations 0.28 eV (22%) too high. In rev-vdW-DF2, 29 differences between them of over 0.2 eV (0.87 on average) were 58% off, and 86% had the right sign. So rev-vdW-DF2 missed our pass mark (0.2 eV and 25%, with differences under 50% off and 85% right in sign). RPBE met it. Trends between faces are barely tested. No measured case had a halogen, a precursor or a large ligand, or was on Mo or a silicide.", "That check is of clean faces. Among spectators only two values were checked, water's binding among O on Ru and CO's barrier to burning among O on Rh (with 0.44 of a layer, against the measured 0.5), and the mean absolute error was 0.18 eV (20% of the mean size) in rev-vdW-DF2, 0.33 (37%) in r²SCAN+rVV10, 0.18 (21%) in optB88-vdW and 0.27 (30%) in RPBE. These are too few for a pass.", "A lower arrangement may exist. A fragment that is no step's reactant has seldom had such a start.", "Of 161 random states and tops on covered faces, a search twice as long from another seed found one lower by over 0.1 eV for 29 (18%), by 1.12 eV at most, and only a higher one for 25. It found one for 1 of the 2 that had none.", "In 14 random cases with no spin in the narrower cells, VASP's r²SCAN+rVV10 gave the saddles' heights over their two ends within 0.008 eV of this program's on average (1.0% of their mean size), and 0.04 eV at worst."], "outcome": "The top is a saddle that was converged on DFT's forces, with a negative curvature along its mode. DFT relaxations from its two sides gave the structures before and after it. Those could stop at 0.05 eV/Å, so either may be a shelf and no true minimum. The saddle's mode hardly changes the reacting I–H distance, so it's mainly another motion, such as a turn, a slide or an approach to the slab.", "top_above_the_reactants_eV": {"covered": {"rev-vdW-DF2": 0.26, "r²SCAN+rVV10": 0.26, "optB88-vdW": 0.27, "RPBE": 0.29, "range": "0.03 eV, 11% of their mean size (0.01 eV without RPBE)"}, "clean": {"rev-vdW-DF2": 0.02, "r²SCAN+rVV10": 0.01, "optB88-vdW": 0.03, "RPBE": 0.04}}, "top_above_the_free_molecule_eV": {"covered": {"rev-vdW-DF2": -0.17, "r²SCAN+rVV10": -0.23, "optB88-vdW": -0.22, "RPBE": 0.86, "range": "1.09 eV, 295% of their mean size (0.06 eV without RPBE)", "signs": "differ, but only by RPBE's"}, "clean": {"rev-vdW-DF2": -0.89, "r²SCAN+rVV10": -0.99, "optB88-vdW": -0.86, "RPBE": -0.27}}, "top_above_the_products_eV": {"covered": {"rev-vdW-DF2": 2.65, "r²SCAN+rVV10": 2.9, "optB88-vdW": 2.61, "RPBE": 2.51, "range": "0.39 eV, 15% of their mean size (0.29 eV without RPBE)"}, "clean": {"rev-vdW-DF2": 2.46, "r²SCAN+rVV10": 2.68, "optB88-vdW": 2.46, "RPBE": 2.41}}, "reaction_energy_eV": {"covered": {"rev-vdW-DF2": -2.38, "r²SCAN+rVV10": -2.64, "optB88-vdW": -2.33, "RPBE": -2.23, "range": "0.41 eV, 17% of their mean size (0.31 eV without RPBE)", "signs": "agree"}, "clean": {"rev-vdW-DF2": -2.44, "r²SCAN+rVV10": -2.66, "optB88-vdW": -2.44, "RPBE": -2.37}}, "rise_of_the_top_from_the_clean_face_eV": {"rev-vdW-DF2": 0.73, "r²SCAN+rVV10": 0.76, "optB88-vdW": 0.64, "RPBE": 1.14, "range": "0.50 eV, 61% of their mean size (0.12 eV without RPBE)", "signs": "agree"}, "rates": {"about": "By transition-state theory, at kT/h over the highest in free energy of the top and the two sides, with no tunnelling, diffusion or count of equivalent paths. Where two fragments meet, a constant is per site, and is to be multiplied by both coverages. The adsorbate's atoms vibrate harmonically on a rigid slab, with imaginary modes and those under 50 cm⁻¹ raised to that, which understates the entropy of what is loosely bound. They leave out the layer's own vibrations and the entropy of its arrangements.", "°C": [200, 300, 400], "forward": {"rev-vdW-DF2_zero_point_change_to_the_top_eV": 0.0, "rev-vdW-DF2_prefactor_over_the_top_at_300_°C_per_s": "6.3e+12", "log10_rate_constant_per_s": {"rev-vdW-DF2": [10.0, 10.5, 10.9], "r²SCAN+rVV10": [10.0, 10.5, 10.9], "optB88-vdW": [9.9, 10.4, 10.8], "RPBE": [9.7, 10.3, 10.7], "range": [0.3, 0.2, 0.2], "range_without_RPBE": [0.1, 0.1, 0.1]}}, "backward": {"rev-vdW-DF2_zero_point_change_to_the_top_eV": -0.07, "rev-vdW-DF2_prefactor_over_the_top_at_300_°C_per_s": "3.2e+13", "log10_rate_constant_per_s": {"rev-vdW-DF2": [-14.1, -9.2, -5.7], "r²SCAN+rVV10": [-16.7, -11.4, -7.6], "optB88-vdW": [-13.7, -8.8, -5.4], "RPBE": [-12.6, -8.0, -4.7], "range": [4.1, 3.4, 2.9], "range_without_RPBE": [3.0, 2.6, 2.2]}}, "from_the_gas": {"about": "Of an ideal gas that is trapped at every collision, and then either leaves or takes this step, on 15 sites a nm². It assumes a free way to where the path begins, which may be a ready hole in the layer, so the real chance may be orders of magnitude lower.", "collisions_per_site_and_s_at_10_Pa": [7100.0, 6500.0, 6000.0], "log10_chance_per_collision_if_the_way_in_is_free": {"rev-vdW-DF2": [-0.6, -0.7, -0.8], "r²SCAN+rVV10": [-0.2, -0.3, -0.5], "optB88-vdW": [-0.2, -0.4, -0.5], "RPBE": [-11.4, -9.7, -8.5], "range": [11.2, 9.4, 8.0], "range_without_RPBE": [0.4, 0.4, 0.3]}}}, "in_rev-vdW-DF2": {"apart": {"HI*": "I to 1 Mo", "H*": "H to 3 Mo", "I*": "I to 3 Mo"}, "along_the_path": {"before": {"eV_against_the_top_on_the_structures_mesh": -0.25, "parting_I1–H2_Å": 1.75, "bonded": "I to 1 Mo"}, "top": {"eV_against_the_top_on_the_structures_mesh": 0.0, "parting_I1–H2_Å": 1.7, "bonded": "I to 1 Mo"}, "after": {"eV_against_the_top_on_the_structures_mesh": -2.36, "parting_I1–H2_Å": 2.84, "bonded": "I to 1 Mo; H to 3 Mo"}}, "at_the_top": {"bonds_to_the_slab_Å": {"I1–Mo(s)": [2.82]}, "own_bonds_Å": {"I1–H2": 1.7}, "bader_charge_e": -0.06, "bader_charges_e": {"I1": -0.01, "H2": -0.05}, "work_function_eV": {"the_layer_alone": 3.08, "with_it": 3.05}, "wavenumbers_cm-1": "644i 42 59 79 281 1618", "to_the_nearest_spectators_Å": ["H2–H(l) 1.79", "H2–H(l) 2.25", "I1–H(l) 2.91"], "structure_Å": "I1 0.00 0.00 2.55; H2 1.45 0.87 2.42; Mo(s) -0.04 0.13 -0.27; H(l) 3.04 1.18 3.17; H(l) 2.11 2.94 1.83; H(l) -2.77 -0.73 3.08"}}, "notes": ["On the clean face, the saddle's mode hardly changes the reacting I–H distance, so it's mainly another motion, such as a turn, a slide or an approach to the slab.", "In RPBE the reactant lies above the free molecule at this structure, so barriers and rates from that state mean little there."], "doubts": ["The barrier to getting through the layer from the gas has no estimate here, and may be what limits this step.", "Some of these results are doubtful; see the notes after them."], "notes_on_the_results": {"doubts": ["In rev-vdW-DF2 1 of 5 starts of HI* on the clean face didn't stay as they were. The lowest of those became H* + I*, 2.49 eV below the given state, which may be short-lived."]}, "run_times": ["a search for a fragment's layers with the learned potential PET-MAD (136 atoms): 2,316 s on 16 vCPUs (AMD EPYC).", "anneals by molecular dynamics, and relaxations with a learned potential, and not DFT (109 atoms): 113 s on one shared H100.", "relaxations with a learned potential, and not DFT (109 atoms): 2 s on one shared H100.", "rev-vdW-DF2 relaxation of a slab in our DFT code, 5 runs (109 atoms): 74 to 183 s each on 16 vCPUs (AMD EPYC, Intel Xeon).", "rev-vdW-DF2 single point on a slab in our DFT code, with a search for lower electronic states, 4 runs (109 to 111 atoms): 26 to 389 s each on 16 vCPUs (AMD EPYC).", "a search for a fragment's poses with the learned potential PET-MAD (66 atoms): 102 s on 16 vCPUs (AMD EPYC).", "a search for a step's saddles with the learned potential PET-MAD, 3 runs (66 to 111 atoms): 617 to 1,662 s each on 16 vCPUs (AMD EPYC, Intel Xeon).", "a search for a fragment's poses among spectators with the learned potential PET-MAD (111 atoms): 564 s on 16 vCPUs (AMD EPYC).", "rev-vdW-DF2 search for a saddle and its ends in our DFT code, with the learned potential PET-MAD choosing the steps (111 atoms): 1,013 s on 16 vCPUs (Intel Xeon).", "r²SCAN+rVV10 single point on a slab in our DFT code, with a search for lower electronic states, 2 runs (109 to 111 atoms): 159 to 314 s each on 16 vCPUs (AMD EPYC, Intel Xeon).", "optB88-vdW single point on a slab in our DFT code, with a search for lower electronic states, 2 runs (109 to 111 atoms): 46 to 78 s each on 16 vCPUs (AMD EPYC, Intel Xeon).", "RPBE single point on a slab in our DFT code, with a search for lower electronic states, 2 runs (109 to 111 atoms): 58 to 80 s each on 16 vCPUs (AMD EPYC, Intel Xeon).", "rev-vdW-DF2 force constants of an adsorbate by finite differences in our DFT code (111 atoms): 216 s on 16 vCPUs (AMD EPYC)."]}